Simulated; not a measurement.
{"formula": "Ta2Be17", "space_group": "R-3m", "property": "relaxed structure and formation energy", "method": {"name": "r²SCAN", "program": "dft", "known_error": "On alloys and other crystals with few anions or none in our tests, it missed measured formation enthalpies by 0.05 eV per atom and volumes by 1.5% on average. Its competing phases and elements may have used one too. Put on one zero, their energies agreed within 0.13 meV per atom in nine of ten, but about one magnetic run in fifty ended in another state."}, "notes": ["A learned potential took the relaxation's first steps, and DFT finished it. No distortion of lower symmetry was looked for, except any that an order of spins or orbitals brings, so the crystal may be unstable against one.", "The values with spin–orbit coupling rest on a further run, with no atom moved. All the others leave it out.", "The hull is built from a list of measured and predicted phases of these elements, in the same method. Most of those were relaxed by a learned potential and then loosely by DFT, which in a few left the potential's cell as it was.", "In our tests the cohesive energies of 22 transition metals missed by 0.4 eV per atom on average, and a compound carries its elements' errors in proportion.", "The states at the Fermi level are averaged over about 0.1 eV.", "A label such as Be1 counts that element's sites, in the structure's order.", "The formation energy is relative to bcc Ta and hcp Be.", "Our list of phases has no other structure of this formula, so none was compared."], "structure": {"cell": {"a": 7.347, "c": 10.687}, "sites": [["Ta", "6c", 0, 0, 0.3408], ["Be", "6c", 0, 0, 0.0991], ["Be", "9d", 0.5, 0, 0.5], ["Be", "18f", 0.2952, 0, 0], ["Be", "18h", 0.1639, 0.8361, 0.489]], "relaxed_in": "r²SCAN", "before_relaxation": {"source": "a calculated one from the Materials Project", "space_group": "R-3m", "cell": {"a": 7.355, "c": 10.702}, "sites": [["Ta", "6c", 0, 0, 0.3404], ["Be", "6c", 0, 0, 0.0991], ["Be", "9d", 0.5, 0, 0.5], ["Be", "18f", 0.2957, 0, 0], ["Be", "18h", 0.1639, 0.8361, 0.4888]]}}, "values": {"formation_energy_eV_per_atom": -0.196, "energy_above_hull_meV_per_atom": 0, "cohesive_energy_eV_per_atom": 4.43, "band_gap_eV": 0.0, "states_at_fermi_level_per_eV_per_atom": 0.19, "unenhanced_sommerfeld_coefficient_mJ_per_K2_per_mol_of_atoms": 0.44, "density_g_per_cm3": 5.14, "volume_Å3_per_atom": 8.76, "magnetic_order": "none", "formation_energy_with_spin_orbit_eV_per_atom": -0.194, "band_gap_with_spin_orbit_eV": 0.0, "states_at_fermi_level_with_spin_orbit_per_eV_per_atom": 0.19, "dimensions_of_bonding": 3, "is_polar": false, "nearest_neighbours_Å": {"Be–Be": 2.1, "Ta–Be": 2.58}, "neighbours": {"Ta": "19 Be at 2.58 to 2.82 Å and 1 Ta at 3.40 Å", "Be1": "13 Be at 2.12 to 2.41 Å and 1 Ta at 2.58 Å", "Be2": "10 Be (4 at 2.10, 4 at 2.14 and 2 at 2.24 Å) and 2 Ta at 2.82 Å [icosahedron]", "Be3": "10 Be at 2.10 to 2.41 Å and 2 Ta at 2.60 Å [distorted icosahedron]", "Be4": "9 Be at 2.10 to 2.31 Å and 3 Ta (1 at 2.62 and 2 at 2.77 Å) [distorted icosahedron]"}, "lowest_mixture_of_other_formulas": [{"formula": "TaBe12", "space_group": "I4/mmm", "share_of_atoms": 0.836, "formation_energy_eV_per_atom": -0.151, "structure_is_from": "the Materials Project"}, {"formula": "TaBe3", "space_group": "R-3m", "share_of_atoms": 0.164, "formation_energy_eV_per_atom": -0.264, "structure_is_from": "the Materials Project"}], "energy_above_that_mixture_meV_per_atom": -26}, "measured": ["Measured: density 5.05 g/cm³ (X-ray density).", "Measured: density 5.041 g/cm³ (X-ray density)."], "notes_on_the_results": {"notes": ["The relaxed crystal is itself among the listed phases, one from the Materials Project, and the Materials Project or the COD lists a sample in its space group.", "No lower state came from starting with parallel or opposed spins.", "Its electrons could fill whole bands, but these overlap the next by at least 1.47 eV."]}, "run_times": {"relaxation_and_ground_state": ["r²SCAN single point, 6 runs (19 atoms): from 4 s (256 k-points, light settings) to 9 s (200 k-points, spin-polarised, light settings) on 4 vCPUs (AMD EPYC), summing to 41 s.", "r²SCAN single point, 5 runs: from 6 s (38 atoms, 100 k-points, spin-polarised, light settings) to 11 s (38 atoms, 128 k-points, spin-polarised, light settings) on 16 vCPUs (AMD EPYC), summing to 41 s.", "r²SCAN relaxation (19 atoms, 256 k-points, 5 steps): 6 s on 16 vCPUs (AMD EPYC).", "r²SCAN single point with band energies (19 atoms, 7×7×7 k-mesh, bands at 155 k-points): 4 s on 16 vCPUs (AMD EPYC).", "r²SCAN single point with density of states (19 atoms, 112 k-points, 896-point k-mesh for the density of states): 5 s on 16 vCPUs (AMD EPYC).", "r²SCAN+SOC single point with density of states (19 atoms, 112 k-points, 896-point k-mesh for the density of states): 11 s on 16 vCPUs (AMD EPYC).", "Together these used 21 vCPU-minutes."]}}